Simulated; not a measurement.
{"formula": "La4AsP2", "space_group": "Cmcm", "property": "orbital make-up of the electronic states", "method": {"name": "r²SCAN+rVV10, with Löwdin's projections of the states", "program": "our DFT code", "known_error": "In our tests on 61 crystals, our DFT code and VASP agreed within 0.05 eV on a centre and 1 point on a share nine times in ten, but another choice of orbitals often changes a share by 10 to 60% of itself, and typically moves a centre by 0.1 eV, or by 0.3 for an early metal's d and 0.7 for a metal's p."}, "notes": ["Our DFT code projects the states on free atoms' orbitals, made orthogonal by Löwdin's method, and our own script averages over energy, so counts and shares are approximate.", "A shell's centre is the mean energy of the middle 80% of its filled states, over all its element's atoms, and its marks are the means around their 10% and 90% points. Its count includes its share of the bonds, so a formally empty shell has one too.", "Energies are from the Fermi level, and states are counted down to −12 eV, or −17 for La 5d, As 4s, As 4p and P 3p. A shell may have gaps between its marks, so its centre is a mean and needn't be a level. Weight in a distant band can pull a mark far out, and the centre too.", "Densities of states are of both spins, and are converged to about 5%, except beside narrow peaks and in dips. Those at the Fermi level are averaged over about 0.1 eV, so beside a steep edge they take in its tail.", "The rest of the states lies in shells that aren't named, such as most elements' outer s, or in no orbital, as between the atoms. Most metals' empty p shells aren't projected on, so their neighbours' counts and shares take in part of that weight.", "The d shell of La is wide enough to take in part of the neighbours' states, so its weight in the filled states and at the Fermi level can be too high.", "The f shell of La is empty in the free atom, so its count is mixed in from other states, and its weight in the filled states and at the Fermi level depends much on the projection."], "caution": "The crystal's structure or ground state is in some doubt; see the notes after the results.", "structure": {"cell": {"a": 4.236, "b": 13.931, "c": 13.929}, "sites": [["La", "4a", 0, 0, 0], ["La", "4c", 0, 0.4493, 0.25], ["La", "8f", 0, 0.2727, 0.6232], ["As", "4c", 0, 0.104, 0.25], ["P", "8f", 0, 0.3618, 0.0616]], "relaxed_in": "r²SCAN+rVV10", "starting_structure": "a calculated one from the Alexandria database"}, "values": {"filled_shells": {"La 5d": {"electrons_per_atom": 2.1, "centre_eV": null, "lower_mark_eV": null, "upper_mark_eV": -0.3}, "La 4f": {"electrons_per_atom": 0.1, "centre_eV": -2.08, "lower_mark_eV": -5.2, "upper_mark_eV": -0.3}, "As 4s": {"electrons_per_atom": 1.5, "centre_eV": -10.54, "lower_mark_eV": -10.7, "upper_mark_eV": -10.2}, "As 4p": {"electrons_per_atom": 3.8, "centre_eV": -2.56, "lower_mark_eV": -3.4, "upper_mark_eV": -1.9}, "P 3p": {"electrons_per_atom": 3.7, "centre_eV": -2.64, "lower_mark_eV": -3.5, "upper_mark_eV": -2.0}}, "states_at_the_fermi_level_per_eV_per_atom": 0.5, "mean_states_per_eV_per_atom_in_ranges_from_the_fermi_level": {"−1.5 to 0 eV": 0.29, "−0.3 to 0 eV": 0.48, "0 to 0.3 eV": 0.68, "0 to 1.5 eV": 0.89}, "shares_at_the_fermi_level_percent": {"La 5d": 82, "La 4f": 8, "P 3p": 3, "As 4p": 2, "the rest": 6}, "states_at_the_fermi_level_per_eV_per_atom_of_its_element": {"La 5d": 0.71, "La 4f": 0.066, "As 4s": 0.005, "As 4p": 0.056, "P 3p": 0.053}}, "ground_state": {"method": "r²SCAN+rVV10", "program": "our DFT code", "energy_above_hull_meV_per_atom": 31, "magnetic_order": "antiferromagnetic"}, "notes_on_the_results": {"notes": ["Part of La 5d lies far down, among the s bands, which pull its lower mark down to −7.0 eV, and can pull its centre too, which comes out at −2.26 eV, so neither is given as a value.", "Within 1.5 eV of the Fermi level the density of states, per eV and atom and averaged over about 0.1 eV, is highest (1.54) at the upper end of that range. Unaveraged, it is under 0.002, as in a gap or a very light band, from about −1.33 to −1.08 eV.", "The remaining notes are on the crystal's structure and ground state.", "Only some starts reach its moments, and DFT often gives such a metal moments that the real one lacks, so this one's may not be real."]}, "run_times": {"this_property": ["Our DFT code, r²SCAN+rVV10 single point with density of states (14 atoms, 243 k-points, 1,280-point k-mesh for the density of states, spin-polarised): 6.7 min on 16 vCPUs (AMD EPYC)."]}}